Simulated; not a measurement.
{"formula": "C28H16Cu2F8N2O10", "space_group": "P-1", "property": "one free layer's structure and bands, and the energy to peel it off the crystal", "method": {"name": "r²SCAN+rVV10, with HSE06 for the gap that is marked so", "program": "dft", "known_error": "Layers with moments or a Hubbard U are all but untested against measurement, and in our tests of r²SCAN+rVV10 on others its exfoliation energies lay within the wide scatter of measurements for three crystals and 35% under the one measurement for a fourth, the gaps of 11 monolayers were on average a fifth narrower than tunnelling spectra give on a substrate (which itself narrows them), and the ionisation energies of three dichalcogenides were within 0.15 eV of the usual values on a substrate, so that with the narrow gaps their affinities came out 0.4 to 0.6 eV too large, while wide-gap BN's ionisation energy was 1.5 eV too small. Those tests were all without HSE06."}, "notes": ["The layers touch through hydrogen atoms and may be held by hydrogen bonds, which hold none of the crystals in our tests.", "Here k is in the reciprocal vectors of the layer's cell.", "The layer's values leave out spin–orbit coupling.", "The free layer keeps the order of spins that it has within the crystal, and no other was tried.", "The shortest contact between the crystal's layers is H–O.", "The layer was relaxed with about 14 Å of vacuum between its images, keeping its symmetry, and wasn't tested for distortions or unstable vibrations. Its cell is converged to about 0.3% by its stress, with any steps made between relaxations in fixed cells.", "The space group and the ground state are the bulk crystal's, as are the sizes of the errors in the later notes, though their warnings about the method hold for the layer too.", "The remaining notes are on the crystal's structure and ground state.", "r²SCAN binds monovalent Cu in oxides too weakly against divalent Cu and the metal, by about 0.1 eV for each Cu atom in our test against measurement. So it makes Cu₂O unstable against CuO and Cu, though the real one is stable.", "Without a U, the gap in r²SCAN+rVV10 of a compound with moments on an open d shell can be several times too narrow.", "r²SCAN+rVV10 can choose the wrong magnetic order, or give one to a crystal that really has none."], "caution": "Some of these results are doubtful; see the notes after them.", "structure": {"free_layer": {"layer_group_in_its_standard_setting": "p-1", "cell": {"a": 8.712, "b": 11.368, "gamma": 102.36}, "columns": ["element", "x", "y", "height_Å", "moment_within_its_sphere_μB"], "atoms": [["N", 0.7955, 0.7167, -0.92, 0.06], ["N", 0.2045, 0.2833, 0.92, 0.06], ["H", 0.6401, 0.6419, -2.388, 0.0], ["H", 0.4888, 0.8034, -2.326, 0.0], ["H", 0.1513, 0.6858, -1.905, 0.0], ["H", 0.4553, 0.9896, -1.483, 0.0], ["H", 0.6204, 0.0886, -0.817, 0.0], ["H", 0.1939, 0.0246, -0.726, 0.0], ["H", 0.0551, 0.1929, -0.521, 0.0], ["H", 0.1827, 0.7003, -0.337, 0.0], ["H", 0.8173, 0.2997, 0.337, 0.0], ["H", 0.9449, 0.8071, 0.521, 0.0], ["H", 0.8061, 0.9754, 0.726, 0.0], ["H", 0.3796, 0.9114, 0.817, 0.0], ["H", 0.5447, 0.0104, 1.483, 0.0], ["H", 0.8487, 0.3142, 1.905, 0.0], ["H", 0.5112, 0.1966, 2.326, 0.0], ["H", 0.3599, 0.3581, 2.388, 0.0], ["Cu", 0.9118, 0.5844, -1.028, 0.67], ["Cu", 0.0882, 0.4157, 1.028, 0.67], ["C", 0.2938, 0.2079, -3.437, 0.0], ["C", 0.188, 0.2816, -3.223, 0.0], ["C", 0.4426, 0.2389, -2.876, 0.0], ["C", 0.2287, 0.3852, -2.461, 0.0], ["C", 0.1241, 0.4737, -2.27, 0.0], ["C", 0.4891, 0.3415, -2.094, 0.0], ["C", 0.3785, 0.4119, -1.921, 0.0], ["C", 0.6719, 0.7173, -1.715, 0.0], ["C", 0.5884, 0.8078, -1.665, 0.0], ["C", 0.6489, 0.3733, -1.443, 0.0], ["C", 0.6322, 0.9029, -0.773, 0.0], ["C", 0.5419, 0.0007, -0.679, 0.0], ["C", 0.8419, 0.8094, -0.076, 0.0], ["C", 0.2362, 0.0972, -0.027, 0.0], ["C", 0.7638, 0.9028, 0.027, 0.0], ["C", 0.1581, 0.1906, 0.076, 0.0], ["C", 0.4581, 0.9993, 0.679, 0.0], ["C", 0.3678, 0.0971, 0.773, 0.0], ["C", 0.3511, 0.6267, 1.443, 0.0], ["C", 0.4116, 0.1922, 1.665, 0.0], ["C", 0.3281, 0.2827, 1.715, 0.0], ["C", 0.6215, 0.5881, 1.921, 0.0], ["C", 0.5109, 0.6585, 2.094, 0.0], ["C", 0.8759, 0.5263, 2.27, 0.0], ["C", 0.7713, 0.6148, 2.461, 0.0], ["C", 0.5574, 0.7611, 2.876, 0.0], ["C", 0.812, 0.7184, 3.223, 0.0], ["C", 0.7062, 0.7921, 3.437, 0.0], ["O", 0.1331, 0.5561, -3.082, 0.0], ["O", 0.721, 0.4808, -1.652, 0.06], ["O", 0.0374, 0.4587, -1.215, 0.05], ["O", 0.1091, 0.7118, -1.078, 0.03], ["O", 0.6914, 0.2943, -0.775, 0.0], ["O", 0.3086, 0.7057, 0.775, 0.0], ["O", 0.8909, 0.2882, 1.078, 0.03], ["O", 0.9626, 0.5413, 1.215, 0.05], ["O", 0.2789, 0.5192, 1.652, 0.06], ["O", 0.8669, 0.4439, 3.082, 0.0], ["F", 0.2532, 0.1086, -4.176, 0.0], ["F", 0.0452, 0.2507, -3.762, 0.0], ["F", 0.5429, 0.1683, -3.137, 0.0], ["F", 0.4146, 0.5116, -1.165, 0.0], ["F", 0.5854, 0.4884, 1.165, 0.0], ["F", 0.4572, 0.8317, 3.137, 0.0], ["F", 0.9548, 0.7493, 3.762, 0.0], ["F", 0.7468, 0.8913, 4.176, 0.0]], "relaxed_in": "r²SCAN+rVV10"}, "bulk_crystal": {"cell": {"a": 7.213, "b": 8.361, "c": 11.758, "alpha": 100.68, "beta": 99.96, "gamma": 105.11}, "sites": [["N", "2i", 0.1335, 0.2524, 0.3117], ["H", "2i", 0.051, 0.9739, 0.8019], ["H", "2i", 0.0825, 0.8539, 0.9795], ["H", "2i", 0.047, 0.8376, 0.322], ["H", "2i", 0.0979, 0.3842, 0.9316], ["H", "2i", 0.2229, 0.5869, 0.0275], ["H", "2i", 0.2844, 0.903, 0.3575], ["H", "2i", 0.3036, 0.6261, 0.2428], ["H", "2i", 0.3179, 0.4879, 0.4109], ["Cu", "2i", 0.1612, 0.1419, 0.4468], ["C", "2i", 0.0068, 0.2268, 0.1056], ["C", "2i", 0.023, 0.159, 0.2041], ["C", "2i", 0.0955, 0.4742, 0.0113], ["C", "2i", 0.1085, 0.3974, 0.1162], ["C", "2i", 0.2195, 0.4157, 0.6591], ["C", "2i", 0.2199, 0.4932, 0.2284], ["C", "2i", 0.2301, 0.4172, 0.3232], ["C", "2i", 0.2949, 0.7261, 0.6467], ["C", "2i", 0.3156, 0.605, 0.7108], ["C", "2i", 0.3574, 0.0264, 0.6178], ["C", "2i", 0.3853, 0.9013, 0.6908], ["C", "2i", 0.4317, 0.6669, 0.8264], ["C", "2i", 0.4717, 0.1605, 0.1266], ["C", "2i", 0.4939, 0.0456, 0.195], ["O", "2i", 0.1348, 0.3316, 0.7218], ["O", "2i", 0.1652, 0.9383, 0.3327], ["O", "2i", 0.1791, 0.0113, 0.5695], ["O", "2i", 0.2387, 0.3643, 0.5546], ["O", "2i", 0.5033, 0.1342, 0.6061], ["F", "2i", 0.1806, 0.6725, 0.5365], ["F", "2i", 0.3573, 0.1056, 0.0162], ["F", "2i", 0.3998, 0.8804, 0.1467], ["F", "2i", 0.4597, 0.5612, 0.8947]], "relaxed_in": "r²SCAN+rVV10", "starting_structure": "a measured one from the Crystallography Open Database"}}, "values": {"exfoliation_energy_meV_per_Å2": 24.7, "exfoliation_energy_meV_per_atom": 36, "layer_band_gap_eV": 1.78, "layer_gap_is_direct": false, "layer_least_direct_gap_within_one_spin_eV": 1.94, "layer_valence_top_at": "Γ", "layer_conduction_bottom_at": "k = (0.5, 0)", "layer_band_gap_hse06_eV": 3.93, "layer_ionisation_energy_eV": 6.35, "layer_electron_affinity_eV": 4.57, "layer_magnetic_order": "ferromagnetic", "layer_net_moment_μB_per_formula_unit": 1.0, "layer_thickness_between_outermost_nuclei_Å": 8.35, "layer_strain_when_freed_percent": {"least": -3.9, "greatest": 4.3}, "layer_spacing_in_the_crystal_Å": 6.77, "shortest_contact_between_layers_Å": 1.64}, "ground_state": {"method": "r²SCAN+rVV10", "program": "dft", "energy_above_hull_meV_per_atom": 275, "magnetic_order": "ferromagnetic", "kind_of_order_is_decided_in_this_method": false}, "notes_on_the_results": {"notes": ["The layer changes its shape when it's freed, with atoms moving by up to 1.4 Å.", "The edges of the layer's gap belong to opposite spins.", "Where the edges lie is less sure than the gap, since other valleys may come close.", "In HSE06, by the DFT code, at the same positions and without spin–orbit coupling, the layer's gap is 3.93 eV. The crystal's gap in HSE06 is 4.11 eV.", "The formula unit of the layer's net moment is CuC₁₄O₅NH₈F₄.", "The remaining notes are on the crystal's structure and ground state.", "The magnetic order is undecided, since the lowest states are too close to rank with confidence.", "The gap depends on the order: in r²SCAN+rVV10 and on the same k-points, another state, with opposed spins and no net moment, has a gap that is 0.05 eV wider."]}, "run_times": {"this_property": ["r²SCAN+rVV10 single point, 9 runs (66 atoms, spin-polarised): from 23 s (24 k-points) to 35 s (6 k-points, cell with vacuum) on 16 vCPUs (AMD EPYC), summing to 4.2 min.", "r²SCAN+rVV10 relaxation in a fixed cell, 9 runs (66 atoms, spin-polarised): from 48 s (6 k-points, cell with vacuum, 10 steps) to 4.7 min (6 k-points, cell with vacuum, 17 steps) on 16 vCPUs, summing to 18 min.", "r²SCAN+rVV10 single point with band energies, 2 runs (66 atoms, 6 k-points, spin-polarised, cell with vacuum): 97 s (bands at 28 k-points) and 2.3 min (bands at 47 k-points) on 16 vCPUs (AMD EPYC).", "HSE06 single point with band energies, 2 runs (66 atoms, spin-polarised): 71 s (18 k-points, bands at 4 k-points) and 2.1 min (4 k-points, bands at 2 k-points, cell with vacuum) on 32 vCPUs (AMD EPYC).", "Together these used 8.8 vCPU-hours."]}}